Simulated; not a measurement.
{"formula": "ZnSiAsP", "space_group": "Cc", "property": "point defect", "of": {"defect": "O on As's site"}, "method": {"name": "HSE06 supercell at one k-point, with the atoms held where r²SCAN left them after a search in PBEsol, and corrected for its size", "program": "VASP 6.6.1, with our DFT code for the band gap and the permittivities, and pydefect 0.10.1 for the correction"}, "notes": ["Charges from +1 to −1 were calculated, in a supercell of 48 atoms whose images lie 10.2 Å apart. There, at one mean-value k-point, away from Γ, VASP relaxed eleven defect structures with PBEsol, and then, with r²SCAN, the best at each charge that the defect held. A relaxation stops, often at its first step in the second functional, once it is predicted to gain under 4 meV more in the first or 8 meV in the second, and that gain is counted. One that runs out of steps may have up to 50 meV left. The size correction (after Kumagai and Oba) uses a static permittivity of 11.8 to 12.0 by axis.", "Only the nearest neighbours are listed, so longer bonds may be left out.", "The remaining notes are on the crystal's structure and ground state.", "The gap in r²SCAN is typically 20 to 30% too narrow, by our tests."], "structure": {"cell": {"a": 7.771, "b": 7.766, "c": 6.576, "beta": 125.75}, "sites": [["Zn", "4a", 0, 0.1338, 0], ["Si", "4a", 0.0137, 0.3803, 0.4998], ["As", "4a", 0.1403, 0.1307, 0.7499], ["P", "4a", 0.1256, 0.3842, 0.2502]], "relaxed_in": "r²SCAN", "starting_structure": "a calculated one from the Open Quantum Materials Database"}, "values": {"host_band_gap_eV": 1.81, "stable_charges": [1, -1], "transition_levels": [{"charges": "+1/-1", "above_valence_band_eV": 1.42, "below_conduction_band_eV": 0.39}]}, "ground_state": {"method": "r²SCAN", "program": "our DFT code", "energy_above_hull_meV_per_atom": 4, "magnetic_order": "none"}, "notes_on_the_results": {"notes": ["VASP then ran HSE06 on three of the defect's structures and on the perfect cell, with the atoms held. Those are the states that were stable in r²SCAN or might become so, and the hybrid hasn't tested any other charge. The valence-band top is the perfect cell's highest level, moved by r²SCAN's step from its k-point to the true top, and the gap of 1.8 eV is HSE06's by our DFT code.", "As the Fermi level rises through the gap, the defect's charge goes from +1 to −1. (+1/−1) lies 1.42 eV above the valence-band top and 0.39 eV below the conduction-band bottom. It takes more than one electron at once (negative U), and there the charge 0 lies 0.36 eV higher by a hydrogen-like estimate.", "Counting from the valence-band top, the study from r²SCAN's energies, in the same gap, has (+1/−1) at 1.35 eV.", "At a charge of +1, it has 2 Si at 1.71 Å, where As had 2 Si at 2.36 Å and 2 Zn at 2.45 Å (of which 2 Zn are now 3.38 to 3.47 Å away), and lies 0.9 Å off the site. At a charge of −1, it has 2 Si at 1.67 to 1.71 Å, where As had 2 Si at 2.36 Å and 2 Zn at 2.45 Å (of which 2 Zn are now 3.15 to 3.29 Å away), and lies 0.9 Å off the site, and one Si atom has moved 1.3 Å towards the defect's site."], "on_the_method": {"known_error": "Twenty donors' levels were 0.13 eV from measured ones on average, but the eight deeper than 0.1 eV were 0.3 off and the worst 1.2."}}, "run_times": {"this_property": ["Our DFT code, r²SCAN single point (8 atoms, 60 k-points): 10 s on 4 vCPUs (AMD EPYC).", "Our DFT code, HSE06 single point with band energies (8 atoms, 100 k-points, bands at 3 k-points): 83 s on 16 vCPUs (AMD EPYC).", "Our DFT code, r²SCAN single point with band energies (8 atoms, 128 k-points, bands at 4 k-points): 17 s on 4 vCPUs (AMD EPYC).", "Our DFT code, r²SCAN DFPT Γ-point phonons, permittivity and Born charges with their ground state (8 atoms, 128 k-points, 432-point k-mesh for the density and further k-points of its own for the field's response): 75 s on 16 vCPUs (AMD EPYC).", "pydefect, finite-size charge corrections, 12 runs: 2 to 3 s each on 4 vCPUs (AMD EPYC), summing to 29 s.", "Its runs, timed or not, include those on the perfect crystal, and the semilocal search for the defect's structures."]}}